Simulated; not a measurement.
{"material": "amorphous Zr₇₅Al₁₃Si₁₂ oxide", "family": "amorphous high-κ oxides", "design": {"base": "Zr", "second": "Si", "second_percent": 12, "third": "Al", "third_percent": 13, "fourth": null, "fourth_percent": 0, "nitrogen": 0}, "nominal_atomic_percent": {"Al": 4.43, "O": 65.93, "Si": 4.09, "Zr": 25.55}, "method": "One cell of this glass, which learned potentials quenched from the melt and DFT then relaxed. One cell's values scatter about the glass's. Springs kept the hot anions from pairing. So fast a quench leaves more disorder than a real glass has, and the composition may really crystallise or unmix. VASP then calculated the cells in r²SCAN+rVV10 at one k-point, without spin. A learned potential proposes how the ions follow a strain or a field, and directions in which it slides are pinned. That can leave one cell's modulus a fifth too high. The moduli are Voigt's averages, an upper bound. Neighbours are counted within 1.32 times the cation's usual distance to its three nearest anions, and their means are over the cations. The mean bond length averages each kind of bond's median. The formation energy is from the elements' crystals and molecules, with no correction. The electrons' responses are plain r²SCAN's. The spectrum is of independent electrons on a finer mesh, with the empty bands raised by HSE06's shift. Tauc's line is fitted where α is 30,000 to 200,000 per cm, and no gap is given where it ends well below the cells' lowest transitions. The index is at 633 nm, from ε∞ in a finite field, with that spectrum's dispersion.", "check_against_measurements": {"summary": "Against measurements on dense films and bulk glasses of oxides and oxynitrides, this method's mean error, and its root-mean-square error in a change, were: density 1% low and 5% (45 cases); Young's modulus 18% low and 21% (29 cases); index 1% high and 3% (34 cases); dielectric constant κ 3% low and 37% (76 cases); Tauc gap 13% low and 23% (31 cases, and 1 with no value). Over amorphous materials of all sorts, they were 1% high and 2% for 50 bond lengths, and 1% high and 13% for 53 coordination numbers. No formation energy or thermal conductivity was compared.", "properties": {"density": {"bar": "met", "least_change_taken_as_resolved": "12%"}, "Young's modulus": {"bar": "missed, with an error in a change of 21% (23% among films), against a bar of 11% and 64% for predicting no change", "least_change_taken_as_resolved": "26%"}, "refractive index": {"bar": "missed, with an error in a change of 4.1% among films, against a bar of 3.5% and 19% for predicting no change", "least_change_taken_as_resolved": "7%"}, "dielectric constant κ": {"bar": "missed, with an error in a change of 37% (45% among films), against a bar of 15% and 90% for predicting no change", "least_change_taken_as_resolved": "57%"}, "Tauc gap": {"bar": "missed, with an error in a change of 23%, against a bar of 9% and 39% for predicting no change", "least_change_taken_as_resolved": "26%"}, "mean bond length": {"bar": "missed, with an error in a change of 2.7% among films, against a bar of 2% and 22% for predicting no change", "least_change_taken_as_resolved": "4%"}, "mean coordination number": {"bar": "missed, with an error in a change of 13% (15% among films), against a bar of 10% and 69% for predicting no change", "least_change_taken_as_resolved": "17%"}}}, "known_limit": "In the comparison with measurements, five of nine films with much La or Zr had a calculated κ of 1.6 to 1.8 times the measured one, though two of LaLuO₃ had a third too little. So a rise in κ that comes from adding either may not be real.", "atoms_in_the_cell": {"Al": 6, "O": 67, "Si": 4, "Zr": 25}, "density_g_per_cm3": 4.995, "youngs_modulus_gpa": 154.219, "mean_coordination": 6.171, "mean_bond_length_angstrom": 2.071, "formation_energy_ev_per_atom": -3.51, "static_dielectric_constant": 18.387, "refractive_index": 2.076, "tauc_gap_ev": 5.105, "bulk_modulus_gpa": 120.665, "shear_modulus_gpa": 59.915, "electronic_dielectric_constant": 4.176, "hse06_gap_between_levels_at_gamma_ev": 4.947, "failures": [], "structure_from_the_learned_potential": {"cubic_cell_side_angstrom": 10.647, "positions_angstrom": {"Al": [[1.503, 7.65, 8.835], [8.04, 5.235, 8.442], [1.739, 1.845, 0.849], [6.335, 3.078, 10.2], [4.616, 8.152, 5.657], [0.533, 4.764, 8.234]], "O": [[4.509, 10.057, 9.437], [8.472, 8.13, 3.884], [0.529, 10.339, 7.807], [6.416, 5.628, 7.581], [7.075, 0.641, 8.616], [9.446, 2.527, 4.291], [1.069, 3.828, 4.594], [4.819, 9.858, 6.336], [1.571, 9.103, 4.739], [7.589, 8.467, 7.274], [2.437, 8.922, 2.197], [7.635, 6.37, 9.782], [7.984, 2.508, 0.263], [10.334, 3.265, 7.139], [10.553, 8.199, 9.517], [10.291, 8.859, 1.604], [7.822, 5.098, 1.543], [3.126, 1.036, 7.697], [3.923, 5.198, 7.51], [1.889, 2.421, 2.556], [0.233, 0.667, 1.233], [4.164, 8.738, 3.937], [6.779, 10.627, 4.291], [1.087, 5.378, 6.547], [10.362, 0.017, 3.733], [6.566, 3.144, 3.575], [5.303, 4.738, 5.257], [10.037, 6.454, 0.886], [1.414, 6.662, 3.077], [5.789, 9.964, 1.603], [3.629, 2.966, 6.073], [3.017, 0.452, 4.015], [9.64, 4.686, 9.268], [1.807, 7.923, 7.192], [8.935, 10.072, 10.236], [3.202, 4.732, 3.524], [9.995, 6.223, 4.675], [4.685, 7.525, 1.432], [3.084, 2.997, 0.232], [8.852, 0.692, 6.27], [8.919, 5.684, 6.956], [5.578, 5.699, 2.848], [5.833, 1.743, 6.117], [2.253, 8.488, 10.267], [4.863, 7.745, 7.405], [7.738, 5.387, 4.355], [4.696, 6.375, 9.63], [8.321, 10.59, 2.071], [10.069, 4.557, 2.6], [6.21, 7.752, 4.933], [3.158, 0.496, 0.875], [0.597, 3.392, 0.677], [1.88, 3.594, 8.543], [4.746, 3.114, 8.825], [1.541, 5.948, 9.265], [1.675, 1.151, 9.764], [9.987, 8.269, 6.122], [2.564, 5.755, 1.084], [3.306, 6.793, 5.168], [7.241, 3.55, 8.656], [5.63, 1.554, 0.061], [7.613, 7.658, 1.585], [5.468, 4.39, 0.304], [10.007, 1.526, 9.002], [7.805, 3.263, 6.214], [6.792, 8.934, 9.981], [1.223, 1.166, 5.831]], "Si": [[5.008, 6.303, 8.047], [6.277, 4.693, 3.945], [9.926, 10.35, 2.177], [2.739, 9.546, 3.691]], "Zr": [[1.143, 1.842, 7.838], [5.626, 3.612, 6.974], [7.508, 1.772, 4.704], [4.019, 9.384, 0.63], [0.732, 1.861, 4.035], [7.13, 0.233, 0.313], [3.92, 0.936, 5.863], [8.96, 6.354, 2.749], [3.278, 4.635, 9.804], [8.674, 7.987, 10.465], [9.333, 4.008, 0.575], [6.149, 6.177, 0.728], [3.84, 1.379, 9.644], [8.125, 7.252, 5.763], [1.439, 4.443, 2.378], [0.178, 10.33, 9.818], [1.152, 7.467, 1.102], [6.146, 9.51, 8.076], [6.707, 9.011, 3.262], [9.685, 4.327, 5.452], [3.649, 6.643, 2.983], [10.459, 10.141, 5.953], [8.452, 1.954, 7.871], [1.05, 7.228, 5.509], [2.913, 4.697, 5.551]]}}, "structure_relaxed_by_dft": {"cubic_cell_side_angstrom": 10.643, "positions_angstrom": {"Al": [[1.502, 7.664, 8.826], [8.042, 5.237, 8.436], [1.737, 1.845, 0.854], [6.326, 3.085, 10.185], [4.601, 8.15, 5.656], [0.537, 4.76, 8.223]], "O": [[4.52, 10.062, 9.44], [8.449, 8.128, 3.892], [0.537, 10.335, 7.801], [6.421, 5.638, 7.562], [7.083, 0.651, 8.62], [9.445, 2.518, 4.292], [1.068, 3.832, 4.585], [4.798, 9.855, 6.328], [1.572, 9.09, 4.733], [7.581, 8.461, 7.28], [2.422, 8.921, 2.186], [7.638, 6.35, 9.785], [7.981, 2.524, 0.252], [10.346, 3.266, 7.124], [10.554, 8.202, 9.522], [10.26, 8.835, 1.632], [7.819, 5.098, 1.554], [3.141, 1.038, 7.712], [3.928, 5.193, 7.503], [1.886, 2.418, 2.556], [0.249, 0.647, 1.227], [4.155, 8.735, 3.923], [6.766, 10.593, 4.295], [1.093, 5.381, 6.549], [10.371, 0.016, 3.737], [6.577, 3.124, 3.562], [5.296, 4.707, 5.247], [10.028, 6.449, 0.876], [1.416, 6.658, 3.061], [5.792, 9.966, 1.596], [3.608, 2.957, 6.094], [2.995, 0.458, 4.004], [9.645, 4.68, 9.247], [1.798, 7.94, 7.182], [8.935, 10.072, 10.26], [3.198, 4.724, 3.523], [9.987, 6.222, 4.667], [4.697, 7.531, 1.45], [3.084, 2.998, 0.237], [8.858, 0.691, 6.272], [8.915, 5.675, 6.946], [5.571, 5.684, 2.845], [5.824, 1.734, 6.103], [2.255, 8.494, 10.256], [4.852, 7.751, 7.406], [7.732, 5.381, 4.35], [4.7, 6.373, 9.625], [8.327, 10.636, 2.085], [10.063, 4.56, 2.603], [6.185, 7.726, 4.934], [3.16, 0.499, 0.883], [0.597, 3.391, 0.676], [1.891, 3.601, 8.547], [4.763, 3.115, 8.827], [1.537, 5.959, 9.26], [1.681, 1.155, 9.765], [9.975, 8.265, 6.115], [2.566, 5.751, 1.076], [3.31, 6.791, 5.165], [7.239, 3.562, 8.649], [5.629, 1.565, 0.067], [7.605, 7.66, 1.583], [5.463, 4.391, 0.306], [10.015, 1.521, 8.988], [7.798, 3.247, 6.209], [6.794, 8.92, 9.97], [1.255, 1.16, 5.837]], "Si": [[5.008, 6.304, 8.038], [6.278, 4.675, 3.934], [9.926, 10.346, 2.185], [2.727, 9.545, 3.677]], "Zr": [[1.156, 1.847, 7.835], [5.635, 3.604, 6.973], [7.509, 1.746, 4.691], [4.019, 9.386, 0.631], [0.746, 1.862, 4.044], [7.139, 0.263, 0.337], [3.897, 0.933, 5.862], [8.961, 6.36, 2.756], [3.269, 4.649, 9.814], [8.664, 7.993, 10.461], [9.335, 4.031, 0.571], [6.149, 6.173, 0.734], [3.842, 1.389, 9.651], [8.106, 7.246, 5.768], [1.439, 4.438, 2.381], [0.18, 10.337, 9.804], [1.146, 7.463, 1.091], [6.142, 9.521, 8.08], [6.671, 8.982, 3.256], [9.67, 4.32, 5.438], [3.648, 6.634, 2.983], [10.465, 10.134, 5.943], [8.455, 1.957, 7.87], [1.038, 7.216, 5.508], [2.922, 4.688, 5.554]]}}, "run_times": ["melt and quench on the learned potential PET-MAD-S 1.6 (with VASP's single points, to correct its pressure), 6 runs (97 to 102 atoms): 2,856 to 6,950 s each on 4 vCPUs (AMD EPYC, Intel Xeon).", "r²SCAN+rVV10 relaxation in VASP, 6 runs (97 to 102 atoms): 197 to 1,417 s each on 16 vCPUs (AMD EPYC, Intel Xeon).", "r²SCAN response to a field in VASP, 4 runs (97 to 102 atoms): 1,440 to 2,478 s each on 16 vCPUs (AMD EPYC).", "r²SCAN+rVV10 force constants in VASP, 4 runs (97 to 102 atoms): 356 to 573 s each on 16 vCPUs (AMD EPYC, Intel Xeon).", "r²SCAN+rVV10 elastic constants in VASP, 6 runs (97 to 102 atoms): 635 to 807 s each on 16 vCPUs (AMD EPYC, Intel Xeon).", "HSE06 levels in VASP, 4 runs (97 to 102 atoms): 141 to 313 s each on 16 vCPUs (AMD EPYC, Intel Xeon).", "r²SCAN optical spectrum in VASP, 4 runs (97 to 102 atoms): 466 to 817 s each on 16 vCPUs (AMD EPYC, Intel Xeon)."]}